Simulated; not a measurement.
{"molecule": "AuCl3", "what": "How gold trichloride ionises, takes up an electron and breaks into ions, in the gas", "formula": "AuCl3", "about": "Each species is calculated as one molecule in vacuum, in its lowest form found. Molecules are chosen to fill series, and some have never been made.", "series": ["The ions of MCl3, in the gas", "The ions of AuX3, in the gas", "The ions of AuClₙ, in the gas", "Ions by the loss of Cl from MCl3, in the gas", "Ions by the loss of X from AuX3, in the gas", "Ions by the loss of Cl from AuClₙ, in the gas"], "method": {"program": "PySCF 2.15.1, with density fitting. Our own code converges most of its orbitals, by direct minimisation, moves the atoms, and does some of its sums in a faster order.", "structures": "Relaxed in ωB97X-D3(BJ) and def2-TZVP (def2-SVP on C and H past 12 atoms), with core potentials beyond Kr, and with diffuse s and p functions for an anion. Differences of its forces gave the harmonic vibrations. Hirshfeld's charges and spins rest on spherical, spin-restricted Hartree–Fock atoms in their ground configurations, with fractional fillings.", "search": "A neutral's shapes, conformers and spins were searched with the learned potential OrbMol-v2, and then with DFT. Each ion was relaxed in its likely spins, first in def2-SVP, from the neutral's structure, from forms that the potential proposed and, with up to 8 atoms, from stretched and bent ones. It's the lowest form that any start reached, even if its bonds changed. Other isomers weren't searched for, and may lie lower.", "energies": "Differences of single points on those structures, with all electrons and scalar relativity (X2C), in x2c-TZVPPall with diffuse s, p and d functions (on H, x2c-TZVPall with a diffuse s). Each electronic state is the lowest found in ωB97X-D3(BJ), and the other methods start from it. Open shells are unrestricted, and so is a singlet where that was found to lower it. The main method is ωB97M-V, whose VV10 term is added after convergence, and B2GP-PLYP is a double hybrid. Each species has the spin that is lowest in ωB97M-V, unless all three other functionals put another lower. PBE0, and r²SCAN more so, tend to spread a hole or an extra electron too widely, which makes such ions too stable. An anion counts only if it holds its electron, in ωB97M-V and at its own structure, since the energy of one that doesn't depends on the basis.", "CCSD(T)": "On BHandHLYP's determinant of the same state, in x2c-QZVPPall with diffuse s to f functions (on H, x2c-TZVPPall with diffuse s and p). The empty orbitals are cut to the natural ones with fillings over about 10⁻⁴, and MP2 adds the rest. The valence is correlated, with the outer core of groups 1 to 12 and the filled d shell of groups 13 and 14. It isn't extrapolated to a complete basis.", "shared_terms": "Every method's value includes the same spin–orbit shift, from two-component X2C with Boettger's screening, in a split-valence basis, with 30% exact and 70% non-collinear Slater exchange, whose spin part is scaled where a transition metal's spin would otherwise change. In tests that scaling itself lowered a state by up to 0.14 eV (2% of an ionisation energy), and which states had it isn't recorded. The shift can also miss much of a degenerate level's lowering, which matters most in small radicals of heavy metals. Adiabatic values and thresholds are for 0 K, with the same unscaled zero-point energies. Vertical ones have none. An affinity is positive where the anion lies below the neutral."}, "checks_against_measurements": ["On 24 measured vertical ionisation energies of transition metals' compounds (d⁰ and d¹⁰ halides and oxides, metallocenes and two carbonyls), ωB97M-V is off by a mean of 0.22 eV (2.3%), which passes the limit of 5% that was set beforehand, as do its trends. It had no case like this one, so this counts as unchecked.", "On 23 measured adiabatic ionisation energies of transition metals' compounds (small oxides, carbonyls, Cp compounds and three monofluorides), ωB97M-V is off by a mean of 0.22 eV (2.9%), which passes the limit of 5% that was set beforehand, as do its trends. It had no case like this one, so this counts as unchecked.", "On 36 measured adiabatic electron affinities of transition metals' compounds (mostly oxides and carbonyls, with only two halides), ωB97M-V is off by a mean of 0.20 eV (9.8%), which passes the limit of 12% that was set beforehand, as do its trends. Its mean signed error is -5.6%, and its largest is 0.82 eV. Its differences between related molecules are 32% off, and 71 of the 72 that are clearly not zero have the right sign. The other methods' mean errors are PBE0-D3(BJ) 9.5% on 36, r²SCAN-D4 10.7% on 36, B2GP-PLYP-D3(BJ) 18.5% on 36, CCSD(T) 4.9% on 30.", "On 14 measured vertical detachment energies (two thirds of them of metal halides' closed-shell anions), ωB97M-V is off by a mean of 0.13 eV (2.7%), but that is too few to judge. It gave no value for 1 more. Its mean signed error is -2.0%, and its largest is 0.22 eV. Its differences between related molecules are 17% off, and 5 of the 5 that are clearly not zero have the right sign. The other methods' mean errors are PBE0-D3(BJ) 11.1% on 14, r²SCAN-D4 15.0% on 14, B2GP-PLYP-D3(BJ) 5.4% on 14, CCSD(T) 1.2% on 14.", "On 16 measured thresholds of dissociative ionisation (of halomethanes, three hydrides and three carbonyls), ωB97M-V is off by a mean of 0.25 eV (2.1%), which passes the limit of 3% that was set beforehand, as do its trends. It had no case like this one, so this counts as unchecked.", "Vertical affinities and the other thresholds have no check of their own."], "check_of_the_search": "120 of these molecules, of up to 25 atoms, were drawn at random and calculated again from other starts, with twice the search. Of 63 main-group ones, 59 kept their ionisation energies and adiabatic affinity within 0.05 eV (about 0.5% of an ionisation energy), and in 1 a value changed by over 0.2 eV or only one search found the ion. Of 57 with a transition metal, 54 kept their ionisation energies and adiabatic affinity within 0.05 eV (about 0.5% of an ionisation energy), and in none a value changed by over 0.2 eV or only one search found the ion.", "check_in_a_second_code": "Psi4 1.11 repeated ωB97M-V's single points for 56 small molecules drawn at random, from its own first guess and with no search for the electronic state. Of 99 adiabatic ionisation energies and affinities, 88 agree within 0.02 eV (about 0.2% of an ionisation energy, or 1% of an affinity), and 9 differ by over 0.1 eV. In 8 of those Psi4's total energies are the higher, as they would be if it stopped in a higher state. The median difference is 0.3 meV. ", "doubts": ["Some of these results are doubtful; see the notes after them."], "ionisation": {"vertical_ionisation_energy": {"eV": {"ωB97M-V": 11.02, "PBE0-D3(BJ)": 10.69, "r²SCAN-D4": 10.44, "B2GP-PLYP-D3(BJ)": 11.05, "CCSD(T)": 10.94}, "agreement": "They agree on its sign, and span 0.61 eV (6% of ωB97M-V's).", "of_which_eV": {"spin–orbit": -0.09}}, "adiabatic_ionisation_energy": {"the_ion_is": "rearranged", "eV": {"ωB97M-V": 9.9, "PBE0-D3(BJ)": 9.96, "r²SCAN-D4": 10.13, "B2GP-PLYP-D3(BJ)": 10.12, "CCSD(T)": 10.06}, "agreement": "They agree on its sign, and span 0.23 eV (2% of ωB97M-V's).", "of_which_eV": {"zero-point": -0.01, "spin–orbit": 0.0}}, "the_ion's_relaxation_from_the_neutral's_structure_in_ωB97M-V_eV": -1.21, "the_orbital_that_is_emptied_in_ωB97M-V": {"percent_on": {"Cl 3p": 87, "Au 5d": 13}, "rms_radius_Å": 2.3, "without_that_electron_it_is_a": "doublet"}, "notes": ["AuCl3⁺ has 1 stretched or broken Au–Cl bond (3.44 Å) and 1 new Cl–Cl contact at a bonding distance (1.99 Å).", "A spectrum is unlikely to show the adiabatic value, since that form is so unlike the neutral, and a barrier may lie between them.", "In the search's def2-SVP, the lowest form with the neutral's bonds is a doublet 1.1 eV higher, which may not be a minimum."]}, "attachment": {"vertical_electron_affinity": {"eV": {"ωB97M-V": 4.22, "PBE0-D3(BJ)": 4.09, "r²SCAN-D4": 3.98, "B2GP-PLYP-D3(BJ)": 4.09, "CCSD(T)": 4.13}, "agreement": "They agree on its sign, and span 0.24 eV (6% of ωB97M-V's).", "of_which_eV": {"spin–orbit": -0.05}}, "adiabatic_electron_affinity": {"eV": {"ωB97M-V": 4.61, "PBE0-D3(BJ)": 4.45, "r²SCAN-D4": 4.36, "B2GP-PLYP-D3(BJ)": 4.45, "CCSD(T)": 4.48}, "agreement": "They agree on its sign, and span 0.25 eV (5% of ωB97M-V's).", "of_which_eV": {"zero-point": 0.02, "spin–orbit": -0.04}}, "anion's_vertical_detachment_energy": {"eV": {"ωB97M-V": 4.92, "PBE0-D3(BJ)": 4.74, "r²SCAN-D4": 4.58, "B2GP-PLYP-D3(BJ)": 4.72, "CCSD(T)": 4.76}, "agreement": "They agree on its sign, and span 0.34 eV (7% of ωB97M-V's).", "of_which_eV": {"spin–orbit": -0.07}}, "the_ion's_relaxation_from_the_neutral's_structure_in_ωB97M-V_eV": -0.37, "the_extra_electron's_orbital_in_the_relaxed_anion_in_ωB97M-V": {"percent_on": {"Cl 3p": 60, "Au 5d": 31, "Au 6s": 6}, "rms_radius_Å": 2.1, "without_that_electron_it_is_a": "singlet"}}, "breaking": {"a_threshold_is": "The least energy that an electron has to bring, for two parts at rest in their lowest forms. An ion can appear later than that, since no barrier or rate of breaking is calculated, and attachment happens only at the molecule's resonances, which aren't calculated either. A negative threshold means that the step gives out energy. To break a bond into neutrals or an ion pair, an electron usually has to excite the molecule first, which can take several eV more than the energy given. Only the breaks that are listed were calculated, and another, such as one within a ligand or the loss of H2 or HX, may need less.", "breaks": [{"parts": [{"species": "AuCl2", "name": "gold dichloride", "spins": {"AuCl2": "doublet", "AuCl2⁺": "triplet", "AuCl2⁻": "singlet"}, "in_ωB97M-V_eV": {"adiabatic ionisation energy": 10.83, "adiabatic electron affinity": 4.55}}, {"species": "Cl", "name": "chlorine atom", "spins": {"Cl": "doublet", "Cl⁺": "triplet", "Cl⁻": "singlet"}, "in_ωB97M-V_eV": {"adiabatic ionisation energy": 12.99, "adiabatic electron affinity": 3.59}}], "thresholds": [{"bond dissociation energy at 0 K": "AuCl3 → AuCl2 + Cl", "eV": {"ωB97M-V": 1.3, "PBE0-D3(BJ)": 1.26, "r²SCAN-D4": 1.32, "B2GP-PLYP-D3(BJ)": 1.29, "CCSD(T)": 1.31}, "agreement": "They agree on its sign, and span 0.06 eV (5% of ωB97M-V's).", "of_which_eV": {"zero-point": -0.04, "spin–orbit": -0.14}}, {"dissociative ionisation": "e⁻ + AuCl3 → AuCl2⁺ + Cl + 2 e⁻", "eV": {"ωB97M-V": 12.13, "PBE0-D3(BJ)": 11.97, "r²SCAN-D4": 11.77, "B2GP-PLYP-D3(BJ)": 12.2, "CCSD(T)": 12.15}, "agreement": "They agree on its sign, and span 0.43 eV (4% of ωB97M-V's).", "of_which_eV": {"zero-point": -0.04, "spin–orbit": -0.06}, "dissociation_energy_of_AuCl3⁺_into_these_in_ωB97M-V_eV": 2.23}, {"dissociative ionisation": "e⁻ + AuCl3 → AuCl2 + Cl⁺ + 2 e⁻", "eV": {"ωB97M-V": 14.28, "PBE0-D3(BJ)": 14.23, "r²SCAN-D4": 14.35, "B2GP-PLYP-D3(BJ)": 14.17, "CCSD(T)": 14.21}, "agreement": "They agree on its sign, and span 0.18 eV (1% of ωB97M-V's).", "of_which_eV": {"zero-point": -0.04, "spin–orbit": -0.11}, "dissociation_energy_of_AuCl3⁺_into_these_in_ωB97M-V_eV": 4.38}, {"dissociative attachment": "e⁻ + AuCl3 → AuCl2⁻ + Cl", "eV": {"ωB97M-V": -3.25, "PBE0-D3(BJ)": -2.98, "r²SCAN-D4": -2.71, "B2GP-PLYP-D3(BJ)": -3.19, "CCSD(T)": -3.26}, "agreement": "They agree on its sign, and span 0.55 eV (17% of ωB97M-V's).", "of_which_eV": {"zero-point": -0.04, "spin–orbit": 0.09}, "dissociation_energy_of_AuCl3⁻_into_these_in_ωB97M-V_eV": 1.35}, {"dissociative attachment": "e⁻ + AuCl3 → AuCl2 + Cl⁻", "eV": {"ωB97M-V": -2.29, "PBE0-D3(BJ)": -2.26, "r²SCAN-D4": -2.25, "B2GP-PLYP-D3(BJ)": -2.22, "CCSD(T)": -2.21}, "agreement": "They agree on its sign, and span 0.08 eV (3% of ωB97M-V's).", "of_which_eV": {"zero-point": -0.04, "spin–orbit": -0.1}, "dissociation_energy_of_AuCl3⁻_into_these_in_ωB97M-V_eV": 2.32}, {"ion pair": "e⁻ + AuCl3 → AuCl2⁺ + Cl⁻ + e⁻", "eV": {"ωB97M-V": 8.54, "PBE0-D3(BJ)": 8.45, "r²SCAN-D4": 8.2, "B2GP-PLYP-D3(BJ)": 8.69, "CCSD(T)": 8.63}, "agreement": "They agree on its sign, and span 0.49 eV (6% of ωB97M-V's).", "of_which_eV": {"zero-point": -0.04, "spin–orbit": -0.02}}]}], "notes": ["In ωB97M-V the lowest dissociative ionisation here is e⁻ + AuCl3 → AuCl2⁺ + Cl + 2 e⁻, at 12.13 eV. It's the lowest in the other methods too.", "In ωB97M-V the lowest dissociative attachment here is e⁻ + AuCl3 → AuCl2⁻ + Cl, at -3.25 eV. It's the lowest in the other methods too."]}, "structures": [{"species": "AuCl3", "spin": "singlet", "spins_relaxed": ["singlet", "triplet"], "starts_relaxed": {"by the learned potential": 34, "by DFT": 10}, "in_ωB97X-D3(BJ)": {"parts": [{"part": "Au", "count": 1, "Hirshfeld_charge_e": 0.56}, {"part": "Cl", "count": 1, "distances_Å": {"Au–Cl": 2.208}, "Hirshfeld_charge_e": -0.08}, {"part": "Cl", "count": 2, "distances_Å": {"Au–Cl": 2.236}, "Hirshfeld_charge_e": -0.24}], "angles_degrees": {"Cl–Au–Cl": [95, 169]}, "zero_point_energy_eV": 0.095, "harmonic_wavenumbers_cm⁻¹": "80 121 126 386 412 412", "atoms_Å": "Au 0.000 0.000 0.000; Cl -0.433 1.312 -1.722; Cl -1.985 0.296 0.985; Cl 2.067 -0.536 -0.663"}}, {"species": "AuCl3⁺", "spin": "doublet", "⟨S²⟩_in_ωB97M-V": 0.76, "spins_relaxed": ["doublet", "quartet"], "starts_relaxed": {"by the learned potential": 22, "by DFT": 8}, "in_ωB97X-D3(BJ)": {"parts": [{"part": "Au", "count": 1, "Hirshfeld_charge_e": 0.43, "Hirshfeld_spin": 0.24}, {"part": "Cl", "count": 1, "distances_Å": {"Au–Cl": 2.331}, "Hirshfeld_charge_e": 0.2, "Hirshfeld_spin": 0.02}, {"part": "Cl", "count": 1, "distances_Å": {"Au–Cl": 2.204}, "Hirshfeld_charge_e": 0.21, "Hirshfeld_spin": 0.74}, {"part": "Cl", "count": 1, "distances_Å": {"Au–Cl": 3.438}, "Hirshfeld_charge_e": 0.16, "Hirshfeld_spin": 0.0}], "angles_degrees": {"Cl–Au–Cl": [34, 148, 179]}, "zero_point_energy_eV": 0.09, "harmonic_wavenumbers_cm⁻¹": "61 65 127 274 356 564", "atoms_Å": "Au 0.000 0.000 0.000; Cl 1.517 0.195 -1.759; Cl -1.474 -0.161 1.631; Cl 3.193 -0.647 -1.098"}}, {"species": "AuCl3⁻", "spin": "doublet", "⟨S²⟩_in_ωB97M-V": 0.76, "starts_relaxed": {"by the learned potential": 18, "by DFT": 6}, "in_ωB97X-D3(BJ)": {"parts": [{"part": "Au", "count": 1, "Hirshfeld_charge_e": 0.28, "Hirshfeld_spin": 0.5}, {"part": "Cl", "count": 1, "distances_Å": {"Au–Cl": 2.397}, "Hirshfeld_charge_e": -0.4, "Hirshfeld_spin": 0.33}, {"part": "Cl", "count": 2, "distances_Å": {"Au–Cl": 2.307}, "Hirshfeld_charge_e": -0.44, "Hirshfeld_spin": 0.09}], "angles_degrees": {"Cl–Au–Cl": [99, 162]}, "zero_point_energy_eV": 0.076, "harmonic_wavenumbers_cm⁻¹": "78 98 105 274 323 340", "atoms_Å": "Au 0.000 0.000 0.000; Cl -0.729 0.746 -2.158; Cl -1.956 0.331 1.177; Cl 2.176 -0.551 -0.533"}}], "notes_on_the_results": {"doubts": ["The singlet of AuCl2⁺ lies too close to its triplet to be sure of its spin.", "In the reference determinant of B2GP-PLYP-D3(BJ), AuCl3⁺ at the neutral's structure is a mixture of spins (⟨S²⟩ is 1.12, against 0.75 for a pure doublet), which makes B2GP-PLYP-D3(BJ) less sure.", "In PBE0-D3(BJ) and r²SCAN-D4, AuCl3⁺ at the neutral's structure slid away from the electronic state that it started in."]}, "run_times": ["search over shapes, conformers and spins, with the learned potential OrbMol-v2, 2 runs (3 to 4 atoms): 14 to 16 s each on 4 vCPUs (AMD EPYC).", "ωB97X-D3(BJ) relaxations of a neutral species, with its vibrations, and its single points in four functionals and with spin–orbit coupling, and its ions at that structure, its Hartree–Fock orbitals and its dipole in small fields, in PySCF, 3 runs (1 to 4 atoms): 20 to 1,074 s each on 4 vCPUs (AMD EPYC).", "CCSD(T) in a quadruple-zeta basis, in PySCF, 12 runs (3 to 4 atoms): 109 to 1,911 s each on 16 vCPUs (AMD EPYC, Intel Xeon).", "search over the ions' shapes, conformers and spins, with the learned potential OrbMol-v2, 2 runs (3 to 4 atoms): 18 to 19 s each on 4 vCPUs (AMD EPYC).", "ωB97X-D3(BJ) relaxations of a cation, with its vibrations, and its single points in four functionals and with spin–orbit coupling, in PySCF, 3 runs (1 to 4 atoms): 14 to 956 s each on 4 vCPUs (AMD EPYC).", "ωB97X-D3(BJ) relaxations of an anion, with its vibrations, and its single points in four functionals and with spin–orbit coupling, in PySCF, 3 runs (1 to 4 atoms): 13 to 582 s each on 4 vCPUs (AMD EPYC, Intel Xeon).", "CCSD(T) in a quadruple-zeta basis, in PySCF, 3 runs (1 atoms): 6 to 10 s each on 4 vCPUs (AMD EPYC).", "a repeat of a neutral's Hartree–Fock orbitals, in PySCF (4 atoms): 15 s on 16 vCPUs (AMD EPYC)."]}